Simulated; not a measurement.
{"material": "amorphous In₅₄Zn₃₃Ga₁₃ oxide", "family": "amorphous oxide semiconductors", "design": {"base": "In", "second": "Zn", "second_percent": 33, "third": "Ga", "third_percent": 13, "fourth": null, "fourth_percent": 0}, "nominal_atomic_percent": {"Ga": 5.57, "In": 23.13, "O": 57.17, "Zn": 14.13}, "method": "One cell of this glass, which learned potentials quenched from the melt and DFT then relaxed. One cell's values scatter about the glass's. Springs kept the hot anions from pairing. So fast a quench leaves more disorder than a real glass has, and the composition may really crystallise or unmix. VASP then calculated the cells in r²SCAN+rVV10 at one k-point, without spin. A cell counts as relaxed if no force is over 0.15 eV/Å. A learned potential proposes how the ions follow a strain or a field, and directions in which it slides are pinned. That can leave one cell's modulus a fifth too high. The moduli are Voigt's averages, an upper bound. Neighbours are counted within 1.32 times the cation's usual distance to its three nearest anions, and their means are over the cations. The mean bond length averages each kind of bond's median. The formation energy is from the elements' crystals and molecules, whose runs had their own cutoff and k-meshes, with no correction. The electrons' responses are plain r²SCAN's. ε∞ is from our DFT code, by perturbation theory on a 3×3×3 mesh, with the cells as VASP had relaxed them. The ions' part of κ is VASP's, with Born charges from a finite field at one k-point. The spectrum is VASP's, of independent electrons on a 3×3×3 mesh, with the empty bands raised by HSE06's shift. Tauc's line is fitted where α is 30,000 to 200,000 per cm, and no gap is given where it ends well below the cells' lowest transitions. The index is at 633 nm, from our DFT code's ε∞, with that spectrum's dispersion.", "check_against_measurements": {"summary": "Against measurements on dense films and bulk glasses of oxides and oxynitrides, this method's mean error, and its root-mean-square error in a change, were: density 1% low and 5% (45 cases); Young's modulus 18% low and 21% (29 cases); index 1% high and 3% (34 cases); dielectric constant κ 3% low and 37% (76 cases); Tauc gap 13% low and 23% (31 cases, and 1 with no value). Over amorphous materials of all sorts, they were 1% high and 2% for 50 bond lengths, and 1% high and 13% for 53 coordination numbers. No formation energy or thermal conductivity was compared. Those cases had ε∞ from VASP's finite field at one k-point, so the index and κ with our DFT code's ε∞ haven't been compared with measurements.", "properties": {"density": {"bar": "met", "least_change_taken_as_resolved": "12%"}, "Young's modulus": {"bar": "missed, with an error in a change of 21% (23% among films), against a bar of 11% and 64% for predicting no change", "least_change_taken_as_resolved": "26%"}, "refractive index": {"bar": "missed, with an error in a change of 4.1% among films, against a bar of 3.5% and 19% for predicting no change", "least_change_taken_as_resolved": "7%"}, "dielectric constant κ": {"bar": "missed, with an error in a change of 37% (45% among films), against a bar of 15% and 90% for predicting no change", "least_change_taken_as_resolved": "57%"}, "mean bond length": {"bar": "missed, with an error in a change of 2.7% among films, against a bar of 2% and 22% for predicting no change", "least_change_taken_as_resolved": "4%"}, "mean coordination number": {"bar": "missed, with an error in a change of 13% (15% among films), against a bar of 10% and 69% for predicting no change", "least_change_taken_as_resolved": "17%"}}}, "atoms_in_the_cell": {"Ga": 5, "In": 23, "O": 56, "Zn": 14}, "density_g_per_cm3": 6.387, "youngs_modulus_gpa": 106.845, "mean_coordination": 5.024, "mean_bond_length_angstrom": 2.071, "formation_energy_ev_per_atom": -1.752, "static_dielectric_constant": 15.424, "refractive_index": 2.17, "bulk_modulus_gpa": 107.629, "shear_modulus_gpa": 40.031, "electronic_dielectric_constant": 4.403, "hse06_gap_between_levels_at_gamma_ev": 2.316, "failures": [], "structure_from_the_learned_potential": {"cubic_cell_side_angstrom": 10.787, "positions_angstrom": {"Ga": [[0.27, 2.044, 1.898], [0.392, 6.363, 6.826], [0.579, 0.986, 6.613], [7.508, 4.272, 2.944], [4.02, 6.278, 6.655]], "In": [[3.82, 0.671, 5.087], [7.589, 6.423, 5.593], [4.994, 4.85, 9.823], [7.201, 9.222, 3.484], [5.99, 9.462, 6.577], [5.92, 3.489, 6.666], [1.466, 3.799, 4.743], [2.803, 9.125, 6.981], [9.918, 9.477, 1.647], [9.412, 3.956, 7.287], [4.788, 10.49, 1.362], [10.013, 6.485, 3.001], [7.911, 1.131, 1.13], [8.064, 3.784, 10.405], [1.92, 7.559, 4.345], [4.498, 2.741, 2.323], [0.238, 2.6, 9.747], [5.418, 1.024, 9.074], [10.651, 9.972, 9.259], [4.327, 7.339, 1.66], [7.593, 9.329, 9.454], [9.779, 9.157, 6.09], [1.835, 4.903, 1.696]], "O": [[1.407, 3.018, 0.849], [6.465, 8.04, 8.161], [3.556, 0.849, 2.948], [0.165, 8.589, 10.753], [7.973, 2.52, 3.269], [8.853, 10.371, 10.765], [4.502, 8.022, 6.22], [5.788, 8.773, 2.099], [9.597, 2.349, 0.704], [7.809, 4.979, 1.267], [8.393, 7.35, 10.098], [2.929, 3.824, 3.192], [0.882, 10.035, 7.226], [9.128, 9.526, 7.994], [3.039, 8.701, 9.106], [8.566, 10.702, 2.85], [8.879, 6.024, 7.139], [5.699, 4.33, 3.08], [10.216, 1.86, 7.821], [1.988, 3.41, 8.965], [2.708, 6.436, 0.503], [4.206, 10.735, 7.073], [0.019, 5.915, 1.111], [9.751, 4.251, 9.33], [10.575, 7.447, 5.369], [3.663, 6.732, 3.487], [7.877, 2.826, 6.506], [5.561, 6.748, 0.07], [3.876, 0.923, 10.557], [5.104, 2.366, 5.075], [0.612, 8.275, 2.792], [0.38, 4.556, 6.388], [0.49, 0.249, 2.115], [6.016, 1.235, 2.054], [5.694, 9.873, 10.204], [0.073, 2.653, 3.62], [3.331, 4.613, 5.947], [6.99, 2.021, 10.229], [6.004, 10.516, 4.703], [0.536, 6.775, 8.61], [8.458, 5.448, 4.013], [2.436, 9.682, 4.759], [3.025, 9.229, 1.31], [6.91, 0.154, 7.849], [5.786, 5.496, 6.002], [3.967, 6.092, 8.514], [7.756, 8.493, 5.408], [9.786, 0.433, 5.621], [1.107, 0.635, 9.91], [4.115, 3.834, 0.558], [4.711, 2.916, 8.254], [1.031, 5.621, 3.66], [2.012, 1.938, 5.955], [2.16, 7.066, 6.423], [8.523, 7.887, 2.316], [6.843, 4.718, 8.899]], "Zn": [[7.591, 6.467, 8.573], [2.595, 10.218, 10.272], [4.305, 5.008, 4.206], [9.407, 1.421, 4.007], [2.962, 2.587, 10.378], [2.062, 10.296, 2.896], [2.309, 6.784, 9.295], [7.408, 6.895, 0.928], [2.896, 3.259, 7.342], [1.484, 7.823, 1.086], [10.201, 6.593, 10.179], [4.913, 8.093, 9.407], [6.534, 1.508, 4.071], [8.455, 1.056, 7.223]]}}, "structure_relaxed_by_dft": {"cubic_cell_side_angstrom": 10.767, "positions_angstrom": {"Ga": [[0.267, 2.047, 1.893], [0.372, 6.351, 6.805], [0.579, 0.987, 6.61], [7.508, 4.263, 2.926], [4.004, 6.274, 6.639]], "In": [[3.815, 0.679, 5.085], [7.566, 6.419, 5.575], [4.972, 4.834, 9.807], [7.198, 9.22, 3.485], [5.984, 9.447, 6.565], [5.906, 3.494, 6.684], [1.481, 3.796, 4.737], [2.796, 9.115, 6.977], [9.902, 9.455, 1.634], [9.389, 3.948, 7.265], [4.784, 10.46, 1.364], [10.006, 6.474, 3.005], [7.891, 1.132, 1.13], [8.027, 3.773, 10.368], [1.929, 7.552, 4.337], [4.487, 2.721, 2.31], [0.231, 2.623, 9.732], [5.38, 1.001, 9.046], [10.633, 9.946, 9.239], [4.319, 7.322, 1.654], [7.58, 9.303, 9.434], [9.762, 9.136, 6.078], [1.863, 4.89, 1.692]], "O": [[1.405, 3.019, 0.84], [6.448, 8.017, 8.139], [3.552, 0.841, 2.947], [0.176, 8.58, 10.732], [7.975, 2.509, 3.251], [8.835, 10.358, 10.74], [4.494, 8.019, 6.19], [5.776, 8.743, 2.122], [9.568, 2.355, 0.693], [7.821, 4.977, 1.249], [8.376, 7.333, 10.077], [2.932, 3.801, 3.19], [0.872, 10.005, 7.212], [9.106, 9.495, 7.978], [3.023, 8.685, 9.091], [8.57, 10.679, 2.848], [8.871, 6.019, 7.113], [5.693, 4.319, 3.05], [10.189, 1.878, 7.813], [1.97, 3.461, 8.962], [2.723, 6.413, 0.484], [4.202, 10.726, 7.088], [0.044, 5.913, 1.114], [9.72, 4.28, 9.315], [10.547, 7.432, 5.33], [3.66, 6.705, 3.479], [7.854, 2.82, 6.478], [5.557, 6.717, 0.075], [3.864, 0.913, 10.551], [5.092, 2.375, 5.086], [0.622, 8.274, 2.788], [0.379, 4.539, 6.369], [0.501, 0.247, 2.075], [6.013, 1.219, 2.068], [5.687, 9.84, 10.198], [0.092, 2.642, 3.626], [3.313, 4.604, 5.942], [6.943, 2.018, 10.213], [5.997, 10.509, 4.704], [0.517, 6.772, 8.59], [8.448, 5.442, 4.007], [2.439, 9.675, 4.764], [3.029, 9.195, 1.311], [6.894, 0.154, 7.841], [5.766, 5.486, 5.972], [3.969, 6.1, 8.503], [7.741, 8.486, 5.405], [9.758, 0.434, 5.624], [1.114, 0.656, 9.84], [4.094, 3.824, 0.563], [4.682, 2.91, 8.262], [1.045, 5.613, 3.654], [2.021, 1.934, 5.953], [2.151, 7.057, 6.412], [8.51, 7.875, 2.323], [6.81, 4.691, 8.839]], "Zn": [[7.572, 6.447, 8.551], [2.57, 10.196, 10.265], [4.319, 4.982, 4.209], [9.403, 1.412, 4.002], [2.949, 2.568, 10.345], [2.056, 10.269, 2.885], [2.287, 6.763, 9.277], [7.394, 6.896, 0.938], [2.873, 3.255, 7.342], [1.477, 7.781, 1.079], [10.164, 6.527, 10.15], [4.895, 8.05, 9.39], [6.535, 1.53, 4.091], [8.431, 1.049, 7.201]]}}, "run_times": ["r²SCAN response to a field in our DFT code, 4 runs (98 to 103 atoms): 27 to 31 s each on one H100."]}